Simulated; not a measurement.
{"formula": "Ag2V4O11", "space_group": "C2/m", "property": "point defect", "of": {"defect": "interstitial O"}, "method": {"name": "HSE06 supercell at one k-point, with the atoms held where r²SCAN left them after a search in PBEsol, and corrected for its size", "program": "VASP 6.6.1, with our DFT code for the band gap and the permittivities, and pydefect 0.10.1 for the correction"}, "notes": ["Charges from +2 to −2 were calculated, in a supercell of 102 atoms whose images lie 10.1 Å apart. There, at one mean-value k-point, away from Γ, VASP relaxed 17 defect structures with PBEsol, and then, with r²SCAN, the best at each charge that the defect held. A relaxation stops, often at its first step in the second functional, once it is predicted to gain under 4 meV more in the first or 8 meV in the second, and that gain is counted. One that runs out of steps may have up to 50 meV left. The size correction (after Kumagai and Oba) uses a static permittivity of 10 to 51 by axis.", "Only its likeliest places were calculated, so a lower one may have been missed.", "The remaining notes are on the crystal's structure and ground state.", "r²SCAN puts Cu's and Ag's filled d levels too high, so such a compound's gap is typically 0.8 to 1.5 eV too narrow, and can close."], "caution": "Some of these results are doubtful; see the notes after them.", "structure": {"cell": {"a": 15.271, "b": 3.542, "c": 9.449, "beta": 127.24}, "sites": [["Ag", "4i", 0.1172, 0, 0.7261], ["V", "4i", 0.1461, 0, 0.15], ["V", "4i", 0.3663, 0, 0.5776], ["O", "2a", 0, 0, 0], ["O", "4i", 0.1652, 0, 0.4092], ["O", "4i", 0.1782, 0, 0.0172], ["O", "4i", 0.3187, 0, 0.3584], ["O", "4i", 0.3465, 0, 0.7819], ["O", "4i", 0.5005, 0, 0.3119]], "relaxed_in": "r²SCAN", "starting_structure": "a measured one from the Crystallography Open Database"}, "values": {"stable_charges": null, "transition_levels": null}, "ground_state": {"method": "r²SCAN", "program": "our DFT code", "energy_above_hull_meV_per_atom": 4, "magnetic_order": "none"}, "notes_on_the_results": {"notes": ["VASP then ran HSE06 on four of the defect's structures and on the perfect cell, with the atoms held. Those are the states that were stable in r²SCAN or might become so, and the hybrid hasn't tested any other charge. The valence-band top is the perfect cell's highest level, moved by r²SCAN's step from its k-point to the true top, and the gap of 1.9 eV is HSE06's by our DFT code.", "Its levels in HSE06 aren't settled, since not every run finished soundly.", "Counting from the valence-band top, the study from r²SCAN's energies, in the same gap, has (+1/0) at 1.02 eV; (0/−2) unsettled at 1.76 eV.", "These further numbers aren't settled. By HSE06's own states, at +1, 0 and −2, (+1/0) lies 0.94 eV above the valence-band top."], "on_the_method": {"known_error": "This sort of defect wasn't checked systematically, but donors' levels deeper than 0.1 eV were 0.3 eV from measured ones on average, and anion vacancies' 0.5 eV."}}, "run_times": {"this_property": ["Our DFT code, r²SCAN single point (17 atoms, 48 k-points): 9 s on 4 vCPUs (AMD EPYC).", "Our DFT code, HSE06 single point with band energies (17 atoms, 81 k-points, bands at 8 k-points): 3.9 min on 16 vCPUs (AMD EPYC).", "Our DFT code, r²SCAN single point with band energies (17 atoms, 108 k-points, bands at 4 k-points): 21 s on 4 vCPUs (AMD EPYC).", "Our DFT code, r²SCAN DFPT Γ-point phonons, permittivity and Born charges with their ground state (17 atoms, 120 k-points, further k-points of its own for the field's response): 73 s on 16 vCPUs (AMD EPYC).", "pydefect, finite-size charge corrections, 17 runs: 2 to 4 s each on 4 vCPUs, summing to 50 s.", "Its runs, timed or not, include those on the perfect crystal, and the semilocal search for the defect's structures."]}}